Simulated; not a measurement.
{"formula": "Ho2CdS4", "space_group": "Fd-3m", "property": "phonon spectrum", "method": {"name": "harmonic phonons by finite displacements in r²SCAN+rVV10", "program": "Our DFT code for the forces and phonopy 4.13 for the interpolation, with our own scripts for the force constants and sums", "known_error": "In our tests of r²SCAN on insulators without moments, the highest optical frequency at Γ, without any longitudinal shift, was typically 1.3% from the measured one (91 crystals) and the entropy at 298 K 1.2% (62), with nine in ten within about 6 and 4%, but one soft polar mode was 30% too low."}, "notes": ["The force constants are from frozen waves at 3 distinct wavevectors, on a superlattice that is at least 15 Å across.", "The LO–TO splitting is from Born charges and ε∞ found by perturbation theory in our DFT code with r²SCAN.", "The sums over the modes are given whether or not the crystal survives to each temperature, and leave out anharmonicity and thermal expansion.", "The sums also lack the part of the 4f electrons that are held in the core.", "An instability between the calculated wavevectors could be missed, as could a weak one to a uniform strain.", "The Debye temperature is that of a Debye spectrum with the same mean frequency, and can lie far from the usual one, which rests on the sound waves.", "The dispersion's lines are in the reciprocal axes of the conventional cell, and run from Γ up to the wave that doubles the primitive cell. A point with * is interpolated, which is least sure for the lowest branches, and can make a real mode imaginary. At ζ = 0 the longitudinal modes have their shift for that direction.", "Our tests of these vibrations against measurement had no crystal with a partly filled 4f shell in the core.", "The remaining notes are on the crystal's structure and ground state.", "Ho is calculated as trivalent, with its 4f electrons held in the core, so their moment and levels are left out. Its PAW file is pslibrary's, regenerated with an added f projector that was set by agreement with VASP.", "The gap in r²SCAN+rVV10 is typically 20 to 30% too narrow, by our tests."], "structure": {"origin_choice": 2, "cell": {"a": 11.147}, "sites": [["Ho", "16c", 0, 0, 0], ["Cd", "8b", 0.375, 0.375, 0.375], ["S", "32e", 0.243, 0.243, 0.243]], "relaxed_in": "r²SCAN+rVV10", "starting_structure": "a calculated one from the Materials Project"}, "values": {"has_imaginary_modes": false, "highest_frequency_cm-1": 347, "optical_frequencies_at_gamma_cm-1": [46, 46, 46, 73, 73, 73, 86, 86, 94, 94, 94, 153, 153, 153, 171, 190, 190, 190, 206, 206, 206, 209, 209, 209, 214, 214, 240, 240, 253, 253, 253, 280, 280, 280, 299, 299, 299, 328, 347], "frequencies_at_zone_boundary_cm-1": {"L": [36, 36, 42, 53, 53, 73, 73, 76, 80, 80, 92, 105, 114, 114, 117, 138, 138, 160, 193, 193, 201, 208, 208, 214, 218, 218, 221, 221, 232, 232, 256, 259, 259, 260, 283, 283, 291, 291, 312, 319, 337, 338], "X": [43, 43, 51, 51, 72, 72, 77, 77, 79, 79, 102, 102, 110, 110, 127, 127, 140, 140, 197, 197, 210, 210, 216, 216, 216, 216, 226, 226, 228, 228, 259, 259, 266, 266, 284, 284, 286, 286, 323, 323, 328, 328]}, "dispersion_cm-1": {"(ζ, 0, 0)": {"ζ = 0": [0, 0, 0, 46, 46, 46, 73, 73, 74, 86, 86, 94, 94, 94, 153, 153, 155, 171, 190, 190, 206, 206, 206, 209, 209, 209, 214, 214, 239, 240, 240, 253, 253, 253, 280, 280, 299, 299, 299, 328, 329, 347], "ζ = 1/2*": [34, 34, 47, 47, 56, 61, 72, 78, 78, 78, 82, 96, 96, 107, 144, 144, 146, 160, 195, 195, 208, 209, 209, 210, 214, 214, 218, 218, 233, 237, 247, 257, 257, 260, 282, 282, 295, 295, 308, 326, 326, 343], "ζ = 1": [43, 43, 51, 51, 72, 72, 77, 77, 79, 79, 102, 102, 110, 110, 127, 127, 140, 140, 197, 197, 210, 210, 216, 216, 216, 216, 226, 226, 228, 228, 259, 259, 266, 266, 284, 284, 286, 286, 323, 323, 328, 328]}, "(ζ, ζ, 0)": {"ζ = 0": [0, 0, 0, 46, 46, 46, 73, 73, 74, 86, 86, 94, 94, 94, 153, 153, 155, 171, 190, 190, 206, 206, 206, 209, 209, 209, 214, 214, 239, 240, 240, 253, 253, 253, 280, 280, 299, 299, 299, 328, 329, 347], "ζ = 1/2*": [33, 48, 49, 52, 55, 71, 72, 76, 76, 78, 91, 95, 105, 117, 132, 136, 138, 157, 193, 203, 204, 207, 210, 210, 214, 216, 221, 222, 232, 233, 254, 259, 260, 262, 281, 283, 290, 293, 312, 326, 328, 340], "ζ = 1": [43, 43, 51, 51, 72, 72, 77, 77, 79, 79, 102, 102, 110, 110, 127, 127, 140, 140, 197, 197, 210, 210, 216, 216, 216, 216, 226, 226, 228, 228, 259, 259, 266, 266, 284, 284, 286, 286, 323, 323, 328, 328]}, "(ζ, ζ, ζ)": {"ζ = 0": [0, 0, 0, 46, 46, 46, 73, 73, 74, 86, 86, 94, 94, 94, 153, 153, 155, 171, 190, 190, 206, 206, 206, 209, 209, 209, 214, 214, 239, 240, 240, 253, 253, 253, 280, 280, 299, 299, 299, 328, 329, 347], "ζ = 1/4*": [24, 24, 44, 51, 51, 58, 76, 76, 77, 77, 80, 90, 105, 105, 145, 147, 147, 165, 191, 191, 203, 207, 207, 212, 213, 213, 217, 217, 236, 236, 247, 256, 256, 257, 281, 281, 296, 296, 305, 325, 331, 345], "ζ = 1/2": [36, 36, 42, 53, 53, 73, 73, 76, 80, 80, 92, 105, 114, 114, 117, 138, 138, 160, 193, 193, 201, 208, 208, 214, 218, 218, 221, 221, 232, 232, 256, 259, 259, 260, 283, 283, 291, 291, 312, 319, 337, 338]}}, "density_of_states": {"bin_width_cm-1": 20, "percent_of_modes": [0, 2, 9, 12, 3, 6, 5, 4, 1, 4, 16, 8, 6, 4, 9, 2, 7, 1]}, "mean_frequency_cm-1": 182, "mean_frequency_by_element_cm-1": {"Ho": 107, "Cd": 100, "S": 240}, "debye_temperature_of_the_mean_frequency_K": 349, "widest_gap_cm-1": 19, "branch_groups": [{"branches": 18, "range_cm-1": [0, 171], "kinetic_energy_percent": {"Ho": 58, "Cd": 32, "S": 10}}, {"branches": 16, "range_cm-1": [190, 269], "kinetic_energy_percent": {"S": 91}}, {"branches": 8, "range_cm-1": [280, 347], "kinetic_energy_percent": {"S": 94}}], "zero_point_energy_meV_per_atom": 33.8, "vibrational_free_energy_meV_per_atom": {"50 K": 33, "100 K": 29, "200 K": 9, "298 K": -20, "600 K": -154, "1000 K": -390}, "vibrational_entropy_J_per_K_mol_atoms": {"50 K": 4.5, "100 K": 11.9, "200 K": 24.6, "298 K": 33.4, "600 K": 50.2, "1000 K": 62.8}, "isochoric_heat_capacity_J_per_K_mol_atoms": {"50 K": 7.2, "100 K": 14.7, "200 K": 21.2, "298 K": 23.1, "600 K": 24.5, "1000 K": 24.8}, "isochoric_specific_heat_at_298_K_J_per_g_K": 0.283, "mean_on_site_force_constant_N_per_m": {"Ho": 148, "Cd": 84, "S": 116}, "rms_displacement_along_one_axis_at_298_K_Å": {"Ho": 0.099, "Cd": 0.108, "S": 0.099}, "rms_displacement_along_one_axis_at_0_K_Å": {"Ho": 0.036, "Cd": 0.043, "S": 0.051}}, "ground_state": {"method": "r²SCAN+rVV10", "program": "our DFT code", "energy_above_hull_meV_per_atom": 4, "magnetic_order_without_4f_moments": "none"}, "notes_on_the_results": {"notes": ["The optical frequencies at Γ are without the shift of the longitudinal modes, which takes none above the highest.", "The zone's boundary is listed only where a wave doubles the cell. The softest mode there has 67% of its kinetic energy on Ho, 20% on S and 13% on Cd, and moves the atoms mostly across the wavevector."]}, "run_times": {"this_property": ["Our DFT code, r²SCAN+rVV10 single point (14 atoms, 4×4×4 k-mesh): 12 s on 4 vCPUs (AMD EPYC).", "Our DFT code, r²SCAN+rVV10 single point, 14 runs: from 12 s (14 atoms, 4×4×4 k-mesh) to 26 s (28 atoms, 32 k-points) on 16 vCPUs (AMD EPYC), summing to 4.3 min.", "Our DFT code, r²SCAN DFPT permittivity and Born charges with their ground state (14 atoms, 4×4×4 k-mesh, 6×6×6 k-mesh for the field's response in a reduced basis): 2.2 min on 16 vCPUs (AMD EPYC).", "phonopy, phonon spectrum and thermal properties from given force constants (14 atoms): 2 s on 4 vCPUs (AMD EPYC).", "phonopy, phonon density of states from given force constants (14 atoms): 2 s on 4 vCPUs (AMD EPYC).", "phonopy, phonon dispersion from given force constants (14 atoms): 2 s on 4 vCPUs (AMD EPYC).", "Together these used 1.8 vCPU-hours."]}}